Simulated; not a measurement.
{"material": "amorphous Hf₇₁La₂₃Al₆ oxynitride with 36% N", "family": "amorphous high-κ oxides", "design": {"base": "Hf", "second": "Al", "second_percent": 6, "third": "La", "third_percent": 23, "fourth": null, "fourth_percent": 0, "nitrogen": 36}, "nominal_atomic_percent": {"Al": 2.33, "Hf": 27.6, "La": 8.94, "N": 22.0, "O": 39.12}, "method": "One cell of this glass, which learned potentials quenched from the melt and DFT then relaxed. One cell's values scatter about the glass's. Springs kept the hot anions from pairing. So fast a quench leaves more disorder than a real glass has, and the composition may really crystallise or unmix. VASP then calculated the cells in r²SCAN+rVV10 at one k-point, without spin. A learned potential proposes how the ions follow a strain or a field, and directions in which it slides are pinned. That can leave one cell's modulus a fifth too high. The moduli are Voigt's averages, an upper bound. Neighbours are counted within 1.32 times the cation's usual distance to its three nearest anions, and their means are over the cations. The mean bond length averages each kind of bond's median. The formation energy is from the elements' crystals and molecules, with no correction. The electrons' responses are plain r²SCAN's. The spectrum is of independent electrons on a finer mesh, with the empty bands raised by HSE06's shift. Tauc's line is fitted where α is 30,000 to 200,000 per cm, and no gap is given where it ends well below the cells' lowest transitions. The index is at 633 nm, from ε∞ in a finite field, with that spectrum's dispersion.", "check_against_measurements": {"summary": "Against measurements on dense films and bulk glasses of oxides and oxynitrides, this method's mean error, and its root-mean-square error in a change, were: density 1% low and 5% (45 cases); Young's modulus 18% low and 21% (29 cases); index 1% high and 3% (34 cases); dielectric constant κ 3% low and 37% (76 cases); Tauc gap 13% low and 23% (31 cases, and 1 with no value). Over amorphous materials of all sorts, they were 1% high and 2% for 50 bond lengths, and 1% high and 13% for 53 coordination numbers. No formation energy or thermal conductivity was compared.", "properties": {"density": {"bar": "met", "least_change_taken_as_resolved": "12%"}, "Young's modulus": {"bar": "missed, with an error in a change of 21% (23% among films), against a bar of 11% and 64% for predicting no change", "least_change_taken_as_resolved": "26%"}, "refractive index": {"bar": "missed, with an error in a change of 4.1% among films, against a bar of 3.5% and 19% for predicting no change", "least_change_taken_as_resolved": "7%"}, "dielectric constant κ": {"bar": "missed, with an error in a change of 37% (45% among films), against a bar of 15% and 90% for predicting no change", "least_change_taken_as_resolved": "57%"}, "Tauc gap": {"bar": "missed, with an error in a change of 23%, against a bar of 9% and 39% for predicting no change", "least_change_taken_as_resolved": "26%"}, "mean bond length": {"bar": "missed, with an error in a change of 2.7% among films, against a bar of 2% and 22% for predicting no change", "least_change_taken_as_resolved": "4%"}, "mean coordination number": {"bar": "missed, with an error in a change of 13% (15% among films), against a bar of 10% and 69% for predicting no change", "least_change_taken_as_resolved": "17%"}}}, "atoms_in_the_cell": {"Al": 2, "Hf": 29, "La": 9, "N": 23, "O": 40}, "density_g_per_cm3": 8.57, "youngs_modulus_gpa": 121.825, "mean_coordination": 6.025, "mean_bond_length_angstrom": 2.227, "formation_energy_ev_per_atom": -2.947, "static_dielectric_constant": 23.716, "refractive_index": 2.312, "tauc_gap_ev": 3.411, "bulk_modulus_gpa": 112.617, "shear_modulus_gpa": 46.156, "electronic_dielectric_constant": 5.061, "hse06_gap_between_levels_at_gamma_ev": 3.389, "failures": [], "structure_from_the_learned_potential": {"cubic_cell_side_angstrom": 11.304, "positions_angstrom": {"Al": [[8.072, 0.373, 0.825], [10.263, 0.043, 2.472]], "Hf": [[10.731, 1.608, 10.702], [7.089, 10.897, 3.675], [5.99, 5.02, 1.688], [5.456, 4.667, 4.879], [5.049, 3.273, 8.103], [0.065, 2.971, 3.749], [0.78, 8.337, 2.962], [5.065, 8.822, 8.593], [7.703, 2.643, 5.761], [7.164, 6.813, 10.317], [2.59, 2.532, 5.845], [6.824, 6.484, 7.081], [9.583, 8.992, 4.974], [5.667, 10.187, 0.34], [2.512, 5.177, 3.767], [10.854, 2.187, 7.236], [1.357, 7.598, 8.998], [4.917, 0.255, 5.85], [11.128, 10.233, 8.117], [9.145, 7.983, 7.998], [3.599, 6.178, 6.837], [1.641, 6.325, 0.73], [0.832, 11.249, 5.135], [8.343, 2.958, 2.865], [1.608, 8.438, 5.994], [4.193, 6.029, 10.237], [8.385, 3.978, 8.84], [5.965, 2.074, 11.032], [2.51, 9.619, 11.152]], "La": [[2.818, 2.853, 1.021], [4.416, 7.912, 3.692], [10.701, 5.72, 6.142], [7.684, 11.203, 8.139], [10.226, 9.064, 0.059], [9.704, 5.169, 0.634], [1.302, 4.266, 9.147], [3.049, 11.19, 2.646], [2.622, 0.825, 8.974]], "N": [[1.63, 2.586, 7.692], [0.531, 1.92, 5.476], [4.259, 1.82, 7.017], [10.317, 10.568, 6.026], [11.047, 0.873, 8.854], [2.86, 7.501, 10.571], [5.426, 6.707, 8.621], [6.884, 0.717, 5.64], [7.147, 10.325, 1.678], [6.628, 3.209, 4.01], [0.995, 9.503, 9.726], [9.423, 3.17, 4.719], [8.438, 6.149, 8.564], [11.209, 8.098, 7.458], [3.595, 4.368, 5.655], [1.905, 9.568, 4.237], [6.727, 4.265, 6.863], [2.654, 6.921, 5.111], [9.352, 9.679, 9.077], [5.403, 6.65, 5.642], [4.614, 5.458, 3.138], [5.6, 6.423, 0.327], [9.9, 0.147, 0.66]], "O": [[2.991, 0.702, 4.944], [1.144, 9.463, 1.348], [5.098, 3.531, 0.827], [4.919, 0.764, 0.846], [4.103, 10.129, 9.88], [5.235, 10.368, 7.366], [9.682, 3.228, 10.256], [8.723, 2.109, 7.552], [7.041, 0.277, 10.538], [5.073, 10.515, 3.996], [6.326, 8.818, 10.216], [8.748, 0.791, 3.116], [7.969, 4.863, 2.13], [1.534, 4.712, 1.919], [3.084, 8.153, 7.658], [1.563, 6.011, 7.558], [2.31, 3.007, 3.613], [10.391, 4.097, 7.816], [1.618, 10.472, 6.917], [4.068, 9.435, 1.395], [0.44, 0.766, 3.112], [10.31, 9.625, 3.082], [6.724, 2.694, 9.161], [0.587, 4.813, 4.464], [8.808, 7.313, 6.029], [10.271, 3.157, 2.018], [2.763, 4.838, 11.045], [3.735, 4.763, 8.529], [0.36, 6.355, 10.305], [7.606, 4.793, 10.609], [7.582, 2.091, 1.057], [7.133, 8.562, 7.651], [4.243, 2.351, 9.83], [1.128, 2.56, 10.83], [8.729, 7.296, 0.08], [11.172, 7.031, 1.559], [2.405, 7.129, 2.465], [7.727, 9.26, 4.41], [11.213, 7.707, 4.737], [2.375, 0.303, 0.238]]}}, "structure_relaxed_by_dft": {"cubic_cell_side_angstrom": 11.298, "positions_angstrom": {"Al": [[8.057, 0.416, 0.849], [10.259, 0.039, 2.46]], "Hf": [[10.716, 1.612, 10.654], [7.091, 10.929, 3.716], [6.047, 5.058, 1.644], [5.471, 4.645, 4.843], [5.048, 3.279, 8.111], [0.132, 2.918, 3.711], [0.794, 8.295, 2.955], [5.03, 8.81, 8.648], [7.697, 2.629, 5.811], [7.176, 6.865, 10.31], [2.589, 2.526, 5.826], [6.808, 6.484, 7.068], [9.55, 8.951, 4.905], [5.644, 10.231, 0.365], [2.533, 5.177, 3.709], [10.787, 2.204, 7.152], [1.383, 7.612, 8.974], [4.913, 0.238, 5.906], [11.12, 10.227, 8.12], [9.159, 7.95, 7.978], [3.578, 6.148, 6.79], [1.649, 6.316, 0.706], [0.813, 11.202, 5.113], [8.361, 2.965, 2.916], [1.583, 8.392, 5.978], [4.214, 5.992, 10.246], [8.391, 4.012, 8.875], [5.964, 2.105, 11.039], [2.515, 9.639, 11.172]], "La": [[2.841, 2.818, 0.948], [4.444, 7.923, 3.674], [10.624, 5.645, 6.048], [7.668, 11.143, 8.183], [10.227, 9.068, 0.067], [9.706, 5.196, 0.679], [1.228, 4.281, 9.103], [3.064, 11.23, 2.693], [2.595, 0.843, 8.967]], "N": [[1.564, 2.594, 7.65], [0.548, 1.871, 5.446], [4.239, 1.831, 7.026], [10.304, 10.484, 5.99], [10.928, 0.887, 8.786], [2.899, 7.497, 10.551], [5.436, 6.703, 8.647], [6.896, 0.679, 5.72], [7.115, 10.389, 1.712], [6.634, 3.115, 4.045], [1.024, 9.529, 9.707], [9.464, 3.165, 4.799], [8.424, 6.139, 8.581], [11.198, 8.07, 7.463], [3.603, 4.359, 5.581], [1.922, 9.541, 4.215], [6.718, 4.268, 6.868], [2.655, 6.915, 5.064], [9.345, 9.641, 9.083], [5.385, 6.62, 5.635], [4.669, 5.465, 3.107], [5.609, 6.484, 0.334], [9.883, 0.171, 0.648]], "O": [[2.983, 0.674, 4.988], [1.131, 9.391, 1.319], [5.091, 3.619, 0.75], [4.88, 0.827, 0.876], [4.098, 10.172, 9.915], [5.226, 10.373, 7.44], [9.766, 3.312, 10.263], [8.672, 2.123, 7.609], [7.031, 0.323, 10.555], [5.079, 10.541, 4.034], [6.322, 8.864, 10.24], [8.774, 0.798, 3.145], [7.996, 4.89, 2.222], [1.521, 4.682, 1.885], [3.079, 8.133, 7.63], [1.541, 6.016, 7.511], [2.336, 2.941, 3.544], [10.347, 4.113, 7.782], [1.594, 10.439, 6.9], [4.072, 9.445, 1.424], [0.447, 0.751, 3.091], [10.328, 9.612, 3.057], [6.711, 2.779, 9.216], [0.666, 4.74, 4.489], [8.778, 7.3, 6.004], [10.272, 3.148, 2.032], [2.718, 4.826, 10.99], [3.727, 4.76, 8.488], [0.363, 6.397, 10.303], [7.622, 4.839, 10.676], [7.564, 2.134, 1.103], [7.126, 8.543, 7.677], [4.236, 2.338, 9.825], [1.183, 2.458, 10.677], [8.726, 7.333, 0.113], [11.17, 6.984, 1.583], [2.424, 7.078, 2.452], [7.69, 9.236, 4.362], [11.199, 7.677, 4.721], [2.35, 0.312, 0.309]]}}, "run_times": ["melt and quench on the learned potential PET-MAD-S 1.6 (with VASP's single points, to correct its pressure), 6 runs (98 to 103 atoms): 3,793 to 6,126 s each on 4 vCPUs (AMD EPYC, Intel Xeon).", "r²SCAN+rVV10 relaxation in VASP, 6 runs (98 to 103 atoms): 527 to 1,661 s each on 16 vCPUs (AMD EPYC, Intel Xeon).", "r²SCAN response to a field in VASP, 4 runs (98 to 103 atoms): 1,988 to 3,196 s each on 16 vCPUs (AMD EPYC, Intel Xeon).", "r²SCAN+rVV10 force constants in VASP, 4 runs (98 to 103 atoms): 660 to 1,588 s each on 16 vCPUs (AMD EPYC).", "r²SCAN+rVV10 elastic constants in VASP, 6 runs (98 to 103 atoms): 1,283 to 2,270 s each on 16 vCPUs (AMD EPYC, Intel Xeon).", "HSE06 levels in VASP, 4 runs (98 to 103 atoms): 335 to 883 s each on 16 vCPUs (AMD EPYC, Intel Xeon).", "r²SCAN optical spectrum in VASP, 4 runs (98 to 103 atoms): 786 to 1,703 s each on 16 vCPUs (AMD EPYC, Intel Xeon).", "r²SCAN response to a field in VASP (again, by damped steps, as the Born charges had missed their sum rule) (103 atoms): 3,430 s on 16 vCPUs (AMD EPYC)."]}